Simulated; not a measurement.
{"formula": "Ba4Zr3TiO12", "space_group": "I4mm", "property": "core-level shift in X-ray photoemission", "of": {"line": "Ba 3d", "reference": "barium, in space group 229"}, "method": {"name": "r²SCAN without spin–orbit coupling, with a core electron taken out of one atom in a supercell of 40 atoms, and the valence electrons relaxed (ΔSCF). Our own script subtracts the reference crystal's result", "program": "VASP 6.6.1, with our DFT code and pydefect 0.10.1 for a charged supercell's images", "known_error": "In our tests on 16 lines of oxides with a gap, 11 shifts were 0.4 to 1.5 eV above the measured ones, by 1.1 on average, and the others, which were Ti's and those of the narrow-gap Bi₂O₂Se, were up to 0.8 below them."}, "notes": ["The hole leaves the supercell charged. The screening part includes a correction of +0.52 eV for its periodic images, with the electrons' permittivity of 4.7 to 4.8 that our DFT code gives in r²SCAN.", "Counted from the valence band's top, as the known error's measurements of such crystals are too, a shift tells as much of that top as of the atom's charge. Counted from the Fermi level, as most spectra are, the line would lie higher by up to that top's real distance from the conduction band. The top is r²SCAN's, whose error differs between kinds of state, so a small shift between two crystals with unlike tops may be the functional's.", "A positive shift is a higher binding energy than the reference's. The initial-state part is from the level's depth in the ground state, and the screening part is positive where the hole is screened less well than in the reference. Satellites, vibrations and surfaces are left out.", "The level's depth is from the crystal's own cell, and the screening part from two runs of the supercell with the same settings, with the hole and without. There the hole's atom is a species of its own, and the others may have softer PAW files.", "The reference was calculated at its measured structure.", "The remaining notes are on the crystal's structure and ground state.", "In a wide-gap oxide of Ti, V, Nb, Ta, Mo or W, the gap in r²SCAN is typically 0 to 15% below the measured edge of absorption, by our tests."], "structure": {"cell": {"a": 8.302, "c": 8.323}, "sites": [["Ba", "8c", 0.2495, 0.2495, 0], ["Zr", "2a", 0, 0, 0.2465], ["Zr", "4b", 0, 0.5, 0.2521], ["Ti", "2a", 0, 0, 0.7446], ["O", "2a", 0, 0, -0.0012], ["O", "2a", 0, 0, 0.5141], ["O", "4b", 0, 0.5, 0.0032], ["O", "8d", 0.2421, 0, 0.7533], ["O", "8d", 0.25, 0, 0.2558]], "relaxed_in": "r²SCAN", "starting_structure": "an ordered model of a disordered alloy, made by putting other elements into a structure from the Materials Project or the Crystallography Open Database and relaxing it with the learned potential PET-OMat"}, "values": {"binding_energy_from_the_valence_band_top_eV": 777.94, "binding_energy_shift_eV": -2.56, "initial_state_part_eV": -4.35, "screening_part_eV": 1.79, "counted_from": "the valence band's top", "reference_counted_from": "the Fermi level"}, "ground_state": {"method": "r²SCAN", "program": "our DFT code", "energy_above_hull_meV_per_atom": 10, "magnetic_order": "none"}, "run_times": {"this_property": ["Our DFT code, r²SCAN DFPT permittivity and Born charges with their ground state (20 atoms, 32 k-points, further k-points of its own for the field's response): 21 s on 16 vCPUs (AMD EPYC).", "pydefect, image-charge correction: 3 s on 4 vCPUs (AMD EPYC).", "Its runs, timed or not, include those on its reference."]}}